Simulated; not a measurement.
{"step": "AlH3(N(CH3)3)* → AlH3* + N(CH3)3*", "covered_by": "Al*, 24 in the cell, or 17.2 a nm²", "face": "Al₃Ta(110)", "about": "Part of a network of reactions for the thermal atomic layer deposition of Al3Ta on itself. The slab was cut from the crystal at rev-vdW-DF2's lattice (a = 3.846, c = 8.550 Å), and is 8.1 Å thick, with its lowest 57% of atoms held and Al outermost. In rev-vdW-DF2 it had the lowest surface energy of 23 endings of 9 low-index faces that aren't polar, each in its smallest cell, at chemical potentials midway between those of the film's equilibria with its two neighbouring solids. In rev-vdW-DF2's tests of this slab with Cl, CO and an adatom, a finer k-mesh than the energies' moved an energy of adsorption by up to 0.01 eV (0.7%), a wider cell (where the site was the same) by 0.01 eV (0.6%), and more held layers by 0.04 eV (2.3%), where the percentages are of those energies' mean size.", "method": "Plane-wave PAW DFT in our DFT code. rev-vdW-DF2 made the structures and vibrations, from starts that learned potentials proposed, and r²SCAN+rVV10, optB88-vdW and RPBE are single points on those structures. optB88-vdW is close kin to rev-vdW-DF2, so their agreement shows little. RPBE has no dispersion, so it binds large fragments too weakly, to the slab and to each other. A star marks what is adsorbed. Energies are electronic, with no zero-point energy unless they say so. PET-MAD ran with D3 dispersion. The slab is Al66Ta18, with its lowest 48 atoms held, in a cell of 1.40 nm² by 30 Å, with a dipole correction. Its k-mesh is 2×2 shifted for structures and 3×3 for energies, which are extrapolated from a Gaussian smearing of 0.2 eV. Each energy had a search for lower electronic states. rev-vdW-DF2's also tested for a magnet, and the other methods have spin only where it found one. In a bond or a structure the slab's atoms are marked (s) and the layer's (l), and z is from the slab's highest atom under the layer alone. Atoms count as bonded within 1.22 times the sum of their covalent radii plus 0.1 Å, and hollows of different stacking aren't told apart. Wavenumbers are with the slab held still, so by the reduced mass the stretch of a bond to one of its atoms is too low, by up to about half where that atom is much the lighter. The layer is held still too, so the stretch of a heavy atom's bond to one of its light atoms can be several times too low. The layer serves as the surface. Its atoms stay near their places in the lowest arrangement found in which all touch the slab, and none of the slab's moves by over about 1.8 Å. Each energy is taken against that layer alone. Whatever the equation names is added to the whole layer. Whether such a layer would form, or last at a process's temperature, isn't tested here. Each reactant and product is at its lowest found, in a cell of its own with the whole layer.", "the_layer_alone_in_rev-vdW-DF2": {"copies_by_their_bonds": {"Al to 1 Al": 12, "Al to 5 Al": 6, "Al to 4 Al and 1 Ta": 6}, "contacts_of_bonding_length_between_copies": {"Al–Al": 72}}, "search": "The learned potential PET-MAD began 18 scans and 40 guesses with the bonds half made, and refined the lowest. DFT tried 2 of its lowest paths, and a lower one may exist. Moves between sites are taken to be faster than the step.", "known_errors": ["Against 15 barriers of small molecules on Ru, Rh, Ir and NiAl, derived from measurements (three are those of functionals that match molecular beams, one of them RPBE), the mean absolute error was 0.41 eV (46% of the mean size) in rev-vdW-DF2, 0.50 (55%) in r²SCAN+rVV10, 0.35 (39%) in optB88-vdW and 0.16 (18%) in RPBE. On average rev-vdW-DF2 put the 7 from the gas 0.56 eV (77%) too low, the 5 splittings on the surface 0.29 eV (31%) too low and the 3 recombinations 0.28 eV (22%) too high. In rev-vdW-DF2, 29 differences between them of over 0.2 eV (0.87 on average) were 58% off, and 86% had the right sign. So rev-vdW-DF2 missed our pass mark (0.2 eV and 25%, with differences under 50% off and 85% right in sign). RPBE met it. Trends between faces are barely tested. No measured case had a halogen, a precursor or a large ligand, or was on Mo or a silicide.", "In all 26 whole reactions that were checked against tabulated enthalpies (of metal halides, carbonyls and RuO₄), all four methods put the way from the gaseous precursor to the film too far uphill, by a mean 1.6 to 1.9 eV a molecule (47% to 57% of the mean size). Their spread doesn't show this error, and how it's shared among the steps is unknown.", "That check is of clean faces. Among spectators only two values were checked, water's binding among O on Ru and CO's barrier to burning among O on Rh (with 0.44 of a layer, against the measured 0.5), and the mean absolute error was 0.18 eV (20% of the mean size) in rev-vdW-DF2, 0.33 (37%) in r²SCAN+rVV10, 0.18 (21%) in optB88-vdW and 0.27 (30%) in RPBE. These are too few for a pass.", "A lower arrangement may exist. A fragment that is no step's reactant has seldom had such a start.", "Of 161 random states and tops on covered faces, a search twice as long from another seed found one lower by over 0.1 eV for 29 (18%), by 1.12 eV at most, and only a higher one for 25. It found one for 1 of the 2 that had none.", "In 14 random cases with no spin in the narrower cells, VASP's r²SCAN+rVV10 gave the saddles' heights over their two ends within 0.008 eV of this program's on average (1.0% of their mean size), and 0.04 eV at worst."], "outcome": "The top is a saddle that was converged on DFT's forces, with a negative curvature along its mode. DFT relaxations from its two sides gave the structures before and after it. Those could stop at 0.05 eV/Å, so either may be a shelf and no true minimum.", "top_above_the_reactants_eV": {"covered": {"rev-vdW-DF2": 0.8, "r²SCAN+rVV10": 1.06, "optB88-vdW": 0.76, "RPBE": 0.75, "range": "0.31 eV, 37% of their mean size (0.30 eV without RPBE)"}, "clean": {"rev-vdW-DF2": 0.57, "r²SCAN+rVV10": 0.7, "optB88-vdW": 0.55, "RPBE": 0.46}}, "top_above_the_free_molecule_eV": {"covered": {"rev-vdW-DF2": 0.02, "r²SCAN+rVV10": 0.04, "optB88-vdW": 0.02, "RPBE": 0.74, "range": "0.72 eV, 351% of their mean size (0.02 eV without RPBE)", "signs": "too near zero to tell"}, "clean": {"rev-vdW-DF2": -1.03, "r²SCAN+rVV10": -1.13, "optB88-vdW": -0.98, "RPBE": -0.3}}, "rise_of_the_top_from_the_clean_face_eV": {"rev-vdW-DF2": 1.04, "r²SCAN+rVV10": 1.17, "optB88-vdW": 1.01, "RPBE": 1.04, "range": "0.16 eV, 15% of their mean size (0.16 eV without RPBE)", "signs": "agree"}, "rates": {"about": "By transition-state theory, at kT/h over the highest in free energy of the top and the two sides, with no tunnelling, diffusion or count of equivalent paths. Where two fragments meet, a constant is per site, and is to be multiplied by both coverages. The adsorbate's atoms vibrate harmonically on a rigid slab, with imaginary modes and those under 50 cm⁻¹ raised to that, which understates the entropy of what is loosely bound. They leave out the layer's own vibrations and the entropy of its arrangements. The products apart have no energy here, so no rise to them is counted.", "°C": [200, 300, 400], "forward": {"rev-vdW-DF2_zero_point_change_to_the_top_eV": -0.08, "rev-vdW-DF2_prefactor_over_the_top_at_300_°C_per_s": "1.2e+13", "log10_rate_constant_per_s": {"rev-vdW-DF2": [5.3, 6.7, 7.7], "r²SCAN+rVV10": [2.6, 4.5, 5.8], "optB88-vdW": [5.8, 7.1, 8.0], "RPBE": [5.9, 7.2, 8.1], "range": [3.3, 2.7, 2.3], "range_without_RPBE": [3.2, 2.6, 2.2]}}, "from_the_gas": {"about": "Of an ideal gas that is trapped at every collision, and then either leaves or takes this step, on 15 sites a nm².", "collisions_per_site_and_s_at_10_Pa": [8600.0, 7800.0, 7200.0], "log10_chance_per_collision": {"rev-vdW-DF2": [-4.5, -4.4, -4.3], "r²SCAN+rVV10": [-4.7, -4.6, -4.5], "optB88-vdW": [-4.6, -4.5, -4.4], "RPBE": [-12.2, -10.8, -9.7], "range": [7.7, 6.4, 5.4], "range_without_RPBE": [0.2, 0.2, 0.2]}}}, "in_rev-vdW-DF2": {"apart": {"AlH3(N(CH3)3)*": "Al to 5 Al; H to 1 Al (×3)"}, "along_the_path": {"before": {"eV_against_the_top_on_the_structures_mesh": -0.76, "parting_Al1–N6_Å": 2.1, "bonded": "Al to 5 Al; H to 1 Al (×3)"}, "top": {"eV_against_the_top_on_the_structures_mesh": 0.0, "parting_Al1–N6_Å": 3.31, "bonded": "Al to 5 Al; H to 1 Al (×3)"}, "after": {"eV_against_the_top_on_the_structures_mesh": -0.23, "parting_Al1–N6_Å": 3.76, "bonded": "Al to 5 Al; N to 1 Al; H to 1 Al (×3)"}}, "at_the_top": {"bonds_to_the_slab_Å": {"Al1–Al(l)": [2.66, 2.73, 2.74, 2.79, 2.83], "H15–Al(l)": [1.78], "H16–Al(l)": [1.81], "H17–Al(l)": [1.92]}, "own_bonds_Å": {"C2–N6": 1.46, "N6–C7": 1.46, "N6–C11": 1.46, "Al1–H15": 1.73, "Al1–H16": 1.73, "Al1–H17": 1.69}, "bader_charge_e": -0.96, "bader_charges_e": {"Al1": 1.52, "C2": 0.31, "N6": -0.98, "C7": 0.32, "C11": 0.33}, "work_function_eV": {"the_layer_alone": 4.35, "with_it": 3.81}, "wavenumbers_cm-1": "8i 38 50 72 111 129 167 210 220 253 279 295 388 414 417 492 541 610 730 811 936 1016 1019 1031 1076 1079 1145 1169 1242 1247 1251 1312 1385 1389 1420 1421 1424 1426 1427 1443 1448 1456 2845 2846 2855 2954 2957 2965 3000 3006 3014", "structure_Å": "Al1 0.00 0.00 4.06; C2 -2.01 -3.57 5.88; H3 -2.34 -3.97 6.86; H4 -1.15 -4.16 5.52; H5 -2.84 -3.69 5.16; N6 -1.63 -2.16 5.97; C7 -2.77 -1.34 6.37; H8 -3.58 -1.45 5.63; H9 -2.48 -0.28 6.41; H10 -3.17 -1.64 7.37; C11 -0.52 -1.99 6.90; H12 -0.78 -2.34 7.92; H13 -0.23 -0.93 6.97; H14 0.35 -2.57 6.55; H15 1.12 1.24 4.49; H16 1.12 -1.21 4.56; H17 -1.29 0.99 4.52; Al(l) -1.51 -2.03 2.88; Al(l) -1.55 2.10 2.97; Al(l) 1.38 -2.10 3.00; Al(l) 1.39 2.09 2.95; Al(l) -0.10 0.10 1.40"}}, "run_times": ["a search for a fragment's layers with the learned potential PET-MAD (114 atoms): 2,377 s on 16 vCPUs (AMD EPYC).", "anneals by molecular dynamics, and relaxations with a learned potential, and not DFT (108 atoms): 143 s on one shared H100.", "relaxations with a learned potential, and not DFT (108 atoms): 1 s on one shared H100.", "rev-vdW-DF2 relaxation of a slab in our DFT code, 2 runs (108 atoms): 69 to 279 s each on 16 vCPUs (AMD EPYC, Intel Xeon).", "rev-vdW-DF2 single point on a slab in our DFT code, with a search for lower electronic states, 4 runs (108 to 125 atoms): 59 to 404 s each on 16 vCPUs (AMD EPYC, Intel Xeon).", "a search for a fragment's poses with the learned potential PET-MAD (125 atoms): 1,219 s on 16 vCPUs (AMD EPYC).", "a search for a step's saddles with the learned potential PET-MAD (125 atoms): 1,824 s on 16 vCPUs (AMD EPYC).", "rev-vdW-DF2 search for a saddle and its ends in our DFT code, with the learned potential PET-MAD choosing the steps (125 atoms): 4,432 s on 16 vCPUs (Intel Xeon).", "r²SCAN+rVV10 single point on a slab in our DFT code, with a search for lower electronic states, 2 runs (108 to 125 atoms): 368 to 378 s each on 16 vCPUs (Intel Xeon).", "optB88-vdW single point on a slab in our DFT code, with a search for lower electronic states, 2 runs (108 to 125 atoms): 53 to 240 s each on 16 vCPUs (AMD EPYC, Intel Xeon).", "RPBE single point on a slab in our DFT code, with a search for lower electronic states, 2 runs (108 to 125 atoms): 61 to 64 s each on 16 vCPUs (AMD EPYC, Intel Xeon).", "rev-vdW-DF2 force constants of an adsorbate by finite differences in our DFT code, 3 runs (125 atoms): 728 to 1,801 s each on 16 vCPUs (AMD EPYC, Intel Xeon)."]}